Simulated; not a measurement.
{"material": "amorphous Ga₀.₇Nb₀.₃O₁.₈ on monolayer MoS₂", "family": "amorphous insulators on monolayer channels", "design": {"channel": "MoS2", "host": "Ga", "guest": "Nb", "share": 0.3, "nitrogen": 0}, "what": "one periodic stack of amorphous Ga₀.₇Nb₀.₃O₁.₈ and monolayer MoS₂, with two interfaces", "formula": "Ga31Mo12Nb13H8O83S24", "method": "A stack is periodic, with one perfect trigonal prismatic sheet of 12 formula units between the two faces of a film of the insulator. The film was melted and quenched alone by the learned potential PET-MAD, with every mass set to 25 u, and four hydrogens on each face, which extra anions balance (two H₂O in an oxide). Restraints kept it within 21 Å, the anions apart, and each hydrogen on an anion near its face. That potential, with D3's dispersion, laid the sheet on the film and set the stack's height. Then r²SCAN+rVV10 relaxed its atoms for up to about eight steps at Γ, and r²SCAN at one other k-point lined up the sheet and the film's middle by the potentials at their atoms. The insulator's edges are medians over 6 cells of the glass alone, which PET-MAD quenched and r²SCAN relaxed. They are from PBE0 with 1/ε∞ of exact exchange, in one snapshot of PET-MAD's zero-point and 300 K vibrations. The sheet is cut from the 2H crystal, as r²SCAN+rVV10 relaxes that. Its edges are the free sheet's in HSE06, each moved as spin–orbit coupling moves r²SCAN's. The code is our DFT code, but for the crystal, the spin–orbit shifts and the glass's ε∞, which are VASP's.", "check_against_measurements": {"summary": "This method failed its check, against 20 barriers for holes by photoemission on MoS₂ and WS₂ of one or more layers. A change of insulator was 1.31 eV off (root mean square), where 0.5 was allowed and predicting no change gives 1.28. The values were 1.0 eV off, and the worst, one each of TiO₂ and ZnO, 2.5 eV. Three changes of channel on silica were 0.95 eV off, against 0.57. Six conduction edges by internal photoemission were from 0.4 eV too low to 1.4 eV too high. These figures are from before hydrogen was tethered to the anions in the melt. The channel's gap, which the barrier for electrons subtracts, is unchecked, as are the density, the permittivity and the bonds.", "properties": {}}, "caveats": ["The barriers rest on the dipoles of the film's faces, which the potential and the assumed amount of hydrogen set, and the standard errors leave that out. The potential feels no long-range field, and nothing keeps a film unpolarised. So a stack's barriers are for the film's middle, between faces whose own can differ by 2 eV. An insulator that is grown on a sheet may meet it quite differently, and its screening of the sheet's gap isn't included.", "A stack has a gap if r²SCAN gives it over 0.3 eV at its one k-point. The others are averaged in, and the mean is unsound if they are the majority.", "By our own rule, a cell is partly crystallised if its cations' strongest Bragg peak is over half a perfect crystal's. Glassy ones have 0.15 to 0.4 of it, and some lie between.", "The hybrid's gaps of these glasses can miss those of real films by about 2 eV either way. Silica's is 9.9 eV against a measured 8.9 (Afanas'ev and Stesmans, 2000).", "The quick quench leaves defects in some films, such as molecules of water, or silicon with under four anions."], "this_stack": {"electron_barrier_ev": 0.678, "hole_barrier_ev": 3.136, "r2scan_gap_at_one_k_point_ev": 1.694}, "mean_of_all_stacks": {"electron_barrier_ev": 1.098, "hole_barrier_ev": 2.716, "percent_with_a_gap": 100.0}, "partly_crystallised": false, "strongest_bragg_peak_of_the_cations": 0.328, "closest_pair_across_without_hydrogen": {"atoms": "S–O", "angstrom": 2.9}, "hydrogens_on_no_anion": 0, "oxygens_with_two_or_more_hydrogens": 0, "quench_ps": 15.6, "structure_from_learned_potential": {"lattice_angstrom": [[11.0, 0.0, 0.0], [-5.5, 9.526, 0.0], [0.0, 0.0, 26.268]], "sites_fractional": [["Mo", 0.1615, 0.6608, 0.0644], ["S", 0.8276, 0.327, 0.0051], ["S", 0.8283, 0.3271, 0.1236], ["Mo", 0.3286, 0.9939, 0.0642], ["S", 0.995, 0.6598, 0.0049], ["S", 0.9947, 0.6615, 0.1235], ["Mo", 0.1614, 0.1618, 0.0636], ["S", 0.8277, 0.827, 0.0039], ["S", 0.8253, 0.8249, 0.1212], ["Mo", 0.3279, 0.4948, 0.0641], ["S", 0.9952, 0.162, 0.0043], ["S", 0.9942, 0.1619, 0.1223], ["Mo", 0.4944, 0.8273, 0.064], ["S", 0.1617, 0.495, 0.005], ["S", 0.1611, 0.4944, 0.1234], ["Mo", 0.4941, 0.3268, 0.0642], ["S", 0.1622, 0.9947, 0.0047], ["S", 0.1603, 0.9942, 0.1228], ["Mo", 0.6599, 0.6603, 0.0632], ["S", 0.3285, 0.3288, 0.0049], ["S", 0.3275, 0.3279, 0.1232], ["Mo", 0.8274, 0.9938, 0.0633], ["S", 0.4933, 0.6609, 0.0046], ["S", 0.4951, 0.6615, 0.123], ["Mo", 0.6617, 0.1606, 0.0644], ["S", 0.3276, 0.8272, 0.0051], ["S", 0.3284, 0.8276, 0.1235], ["Mo", 0.8286, 0.4936, 0.0645], ["S", 0.4956, 0.1605, 0.0053], ["S", 0.4949, 0.1608, 0.1235], ["Mo", 0.9937, 0.8264, 0.0635], ["S", 0.6615, 0.4934, 0.0057], ["S", 0.6612, 0.4949, 0.1231], ["Mo", 0.9948, 0.3283, 0.0638], ["S", 0.6603, 0.9944, 0.0047], ["S", 0.6618, 0.9936, 0.1233], ["O", 0.9662, 0.4963, 0.7441], ["O", 0.0379, 0.705, 0.6664], ["Ga", 0.6031, 0.6888, 0.4139], ["O", 0.088, 0.1776, 0.2719], ["O", 0.3861, 0.2103, 0.8988], ["Nb", 0.9191, 0.4575, 0.5702], ["O", 0.552, 0.7303, 0.6616], ["Nb", 0.1158, 0.8173, 0.6049], ["O", 0.3412, 0.302, 0.431], ["O", 0.6935, 0.3957, 0.5603], ["Ga", 0.2518, 0.3278, 0.5565], ["O", 0.4811, 0.7379, 0.38], ["O", 0.7793, 0.8094, 0.3926], ["O", 0.4472, 0.3224, 0.6401], ["O", 0.8049, 0.1492, 0.266], ["O", 0.0692, 0.1502, 0.3877], ["O", 0.587, 0.5394, 0.3731], ["Nb", 0.7106, 0.7177, 0.6931], ["O", 0.3462, 0.5188, 0.5572], ["O", 0.9255, 0.6535, 0.5759], ["O", 0.6558, 0.978, 0.5385], ["O", 0.8973, 0.0396, 0.4667], ["O", 0.2108, 0.05, 0.4842], ["O", 0.1296, 0.7314, 0.2651], ["O", 0.7011, 0.856, 0.2926], ["Ga", 0.2734, 0.6415, 0.5462], ["Nb", 0.7671, 0.2853, 0.2919], ["Nb", 0.2867, 0.6245, 0.4128], ["Ga", 0.3843, 0.2096, 0.4798], ["O", 0.187, 0.4945, 0.6861], ["Nb", 0.5209, 0.3138, 0.8562], ["Ga", 0.5893, 0.9124, 0.7034], ["O", 0.9521, 0.1919, 0.654], ["O", 0.0487, 0.2546, 0.757], ["O", 0.3216, 0.3591, 0.7193], ["Ga", 0.4732, 0.9526, 0.5363], ["O", 0.7877, 0.2073, 0.4593], ["O", 0.4976, 0.1017, 0.3741], ["Ga", 0.7105, 0.4138, 0.4846], ["O", 0.555, 0.1465, 0.2662], ["O", 0.5415, 0.0398, 0.7356], ["Ga", 0.825, 0.1226, 0.518], ["Ga", 0.9107, 0.3793, 0.4234], ["O", 0.8578, 0.3163, 0.354], ["O", 0.1618, 0.2065, 0.8389], ["Ga", 0.8765, 0.0833, 0.7667], ["Ga", 0.1497, 0.1079, 0.3272], ["O", 0.5828, 0.2089, 0.8211], ["Ga", 0.8742, 0.0075, 0.3953], ["O", 0.5613, 0.2388, 0.4642], ["O", 0.2245, 0.7158, 0.3719], ["O", 0.6783, 0.3923, 0.7357], ["O", 0.133, 0.2458, 0.5021], ["Ga", 0.5094, 0.393, 0.7371], ["O", 0.6106, 0.2003, 0.6407], ["Ga", 0.8101, 0.7781, 0.3186], ["Ga", 0.6105, 0.8373, 0.5937], ["O", 0.9087, 0.9592, 0.2117], ["O", 0.2805, 0.4597, 0.3781], ["O", 0.7231, 0.5795, 0.6607], ["O", 0.6731, 0.4746, 0.8866], ["O", 0.6319, 0.3424, 0.3221], ["O", 0.1833, 0.2178, 0.6132], ["Ga", 0.6797, 0.2223, 0.7616], ["Ga", 0.5107, 0.5531, 0.5213], ["O", 0.4716, 0.9526, 0.4649], ["Nb", 0.8784, 0.5534, 0.6988], ["Nb", 0.9828, 0.0541, 0.6298], ["O", 0.6761, 0.5612, 0.4914], ["O", 0.7957, 0.4577, 0.4199], ["O", 0.7812, 0.1464, 0.8076], ["Nb", 0.3572, 0.5925, 0.7186], ["O", 0.4284, 0.794, 0.5744], ["Ga", 0.0095, 0.3635, 0.7145], ["O", 0.6605, 0.989, 0.6402], ["O", 0.2959, 0.5288, 0.7828], ["Ga", 0.275, 0.2148, 0.6737], ["O", 0.469, 0.6141, 0.462], ["O", 0.0976, 0.041, 0.6884], ["O", 0.5505, 0.5877, 0.735], ["Ga", 0.4054, 0.3982, 0.3703], ["Ga", 0.2352, 0.3332, 0.7869], ["O", 0.4398, 0.8937, 0.2967], ["Ga", 0.1641, 0.3031, 0.4314], ["O", 0.6525, 0.7071, 0.5624], ["O", 0.8763, 0.7368, 0.7338], ["Ga", 0.5714, 0.8749, 0.3303], ["O", 0.8349, 0.7162, 0.2497], ["Nb", 0.5318, 0.2594, 0.5941], ["O", 0.2514, 0.0061, 0.319], ["O", 0.8112, 0.2235, 0.7152], ["O", 0.9288, 0.0597, 0.5605], ["Ga", 0.0339, 0.9102, 0.7449], ["O", 0.8377, 0.8708, 0.6447], ["O", 0.9305, 0.8241, 0.4958], ["Ga", 0.2548, 0.8335, 0.3131], ["Ga", 0.9458, 0.639, 0.2708], ["O", 0.2633, 0.6697, 0.4778], ["O", 0.951, 0.9674, 0.3241], ["O", 0.4348, 0.3665, 0.8041], ["Ga", 0.726, 0.4929, 0.3637], ["O", 0.3918, 0.7824, 0.7198], ["O", 0.3796, 0.1564, 0.7201], ["O", 0.0921, 0.4297, 0.4318], ["O", 0.7398, 0.9136, 0.7362], ["O", 0.7004, 0.0158, 0.3818], ["O", 0.2102, 0.7941, 0.5553], ["O", 0.3447, 0.2644, 0.3215], ["O", 0.9769, 0.9945, 0.7931], ["O", 0.2855, 0.9355, 0.6498], ["O", 0.1887, 0.8931, 0.7589], ["O", 0.8702, 0.6492, 0.3354], ["O", 0.4233, 0.3366, 0.5348], ["Ga", 0.4419, 0.1644, 0.3167], ["O", 0.8668, 0.4485, 0.2554], ["Ga", 0.7719, 0.1856, 0.6423], ["O", 0.0748, 0.9555, 0.5813], ["Nb", 0.6005, 0.0914, 0.4252], ["O", 0.901, 0.4579, 0.5003], ["Ga", 0.8787, 0.0339, 0.269], ["Ga", 0.8029, 0.689, 0.539], ["O", 0.1055, 0.5238, 0.5783], ["O", 0.8715, 0.4304, 0.6466], ["O", 0.4374, 0.0935, 0.5536], ["O", 0.8424, 0.2527, 0.5722], ["Nb", 0.0362, 0.012, 0.5072], ["Nb", 0.3455, 0.974, 0.717], ["H", 0.1323, 0.2776, 0.2676], ["H", 0.8687, 0.7995, 0.2271], ["H", 0.5205, 0.0431, 0.2665], ["H", 0.0072, 0.016, 0.2041], ["H", 0.6869, 0.511, 0.921], ["H", 0.7181, 0.0879, 0.8339], ["H", 0.23, 0.2027, 0.8615], ["H", 0.0571, 0.0724, 0.8146]]}, "structure_after_r2scan": {"lattice_angstrom": [[11.0, 0.0, 0.0], [-5.5, 9.526, 0.0], [0.0, 0.0, 26.268]], "sites_fractional": [["Mo", 0.1024, 0.6397, 0.0666], ["S", 0.7677, 0.3058, 0.007], ["S", 0.7692, 0.3063, 0.1261], ["Mo", 0.2694, 0.9725, 0.0664], ["S", 0.9353, 0.6392, 0.0072], ["S", 0.9354, 0.6394, 0.1262], ["Mo", 0.1019, 0.1396, 0.0661], ["S", 0.7687, 0.8061, 0.0067], ["S", 0.7665, 0.8044, 0.1252], ["Mo", 0.2685, 0.4725, 0.0663], ["S", 0.9351, 0.1396, 0.0066], ["S", 0.9352, 0.1412, 0.1251], ["Mo", 0.4353, 0.8059, 0.0666], ["S", 0.1024, 0.4735, 0.0068], ["S", 0.1019, 0.4726, 0.1259], ["Mo", 0.4349, 0.3051, 0.0664], ["S", 0.1021, 0.9723, 0.0069], ["S", 0.1029, 0.9727, 0.1252], ["Mo", 0.6015, 0.639, 0.0659], ["S", 0.2689, 0.3059, 0.0068], ["S", 0.2683, 0.3057, 0.1258], ["Mo", 0.7687, 0.9727, 0.0663], ["S", 0.4347, 0.6394, 0.0068], ["S", 0.4354, 0.6389, 0.1258], ["Mo", 0.6021, 0.1394, 0.0669], ["S", 0.269, 0.8059, 0.007], ["S", 0.2691, 0.8061, 0.1261], ["Mo", 0.7686, 0.4725, 0.0667], ["S", 0.436, 0.1388, 0.0073], ["S", 0.4352, 0.1391, 0.1263], ["Mo", 0.9346, 0.8056, 0.0665], ["S", 0.6015, 0.4717, 0.007], ["S", 0.6016, 0.4726, 0.1258], ["Mo", 0.9354, 0.3069, 0.066], ["S", 0.6018, 0.973, 0.0072], ["S", 0.6024, 0.9724, 0.1262], ["O", 0.987, 0.4907, 0.7362], ["O", 0.0365, 0.7019, 0.6623], ["Ga", 0.6157, 0.6978, 0.4156], ["O", 0.0992, 0.1892, 0.2755], ["O", 0.414, 0.2179, 0.8936], ["Nb", 0.9376, 0.4789, 0.5672], ["O", 0.5793, 0.7747, 0.6635], ["Nb", 0.13, 0.8137, 0.5954], ["O", 0.3578, 0.3157, 0.4363], ["O", 0.7147, 0.4026, 0.5585], ["Ga", 0.2635, 0.3284, 0.5613], ["O", 0.4948, 0.7484, 0.3819], ["O", 0.7915, 0.8192, 0.3941], ["O", 0.4689, 0.3178, 0.6459], ["O", 0.8136, 0.1573, 0.2667], ["O", 0.0847, 0.1569, 0.3914], ["O", 0.5993, 0.5475, 0.3758], ["Nb", 0.7307, 0.7217, 0.6864], ["O", 0.3516, 0.521, 0.5607], ["O", 0.9337, 0.6659, 0.5707], ["O", 0.6628, 0.0036, 0.5373], ["O", 0.9082, 0.0522, 0.4687], ["O", 0.2235, 0.0627, 0.4845], ["O", 0.1409, 0.7376, 0.2672], ["O", 0.713, 0.8657, 0.2938], ["Ga", 0.2951, 0.6506, 0.547], ["Nb", 0.7785, 0.2969, 0.2907], ["Nb", 0.3016, 0.6335, 0.414], ["Ga", 0.4012, 0.2183, 0.4842], ["O", 0.2103, 0.4874, 0.6854], ["Nb", 0.5525, 0.3155, 0.8523], ["Ga", 0.6582, 0.9522, 0.6967], ["O", 0.9959, 0.2276, 0.6543], ["O", 0.0658, 0.2531, 0.7618], ["O", 0.329, 0.3302, 0.7226], ["Ga", 0.4619, 0.9578, 0.5336], ["O", 0.8018, 0.2236, 0.4577], ["O", 0.5158, 0.1123, 0.3726], ["Ga", 0.7272, 0.4258, 0.4828], ["O", 0.5654, 0.1585, 0.2648], ["O", 0.5581, 0.026, 0.7255], ["Ga", 0.8396, 0.1379, 0.5159], ["Ga", 0.9264, 0.3905, 0.4204], ["O", 0.8741, 0.3317, 0.352], ["O", 0.1914, 0.1996, 0.8392], ["Ga", 0.9074, 0.079, 0.7742], ["Ga", 0.1617, 0.1159, 0.3297], ["O", 0.5971, 0.1981, 0.8153], ["Ga", 0.8874, 0.0169, 0.3968], ["O", 0.5766, 0.2531, 0.4623], ["O", 0.2361, 0.7219, 0.3734], ["O", 0.6896, 0.388, 0.7309], ["O", 0.1463, 0.2544, 0.5057], ["Ga", 0.5259, 0.3978, 0.7324], ["O", 0.6274, 0.179, 0.6299], ["Ga", 0.8226, 0.7894, 0.3192], ["Ga", 0.632, 0.8634, 0.5883], ["O", 0.921, 0.9711, 0.2126], ["O", 0.2956, 0.4692, 0.3807], ["O", 0.7338, 0.5768, 0.6559], ["O", 0.7108, 0.4634, 0.886], ["O", 0.6441, 0.3526, 0.3221], ["O", 0.1977, 0.2053, 0.6149], ["Ga", 0.683, 0.2106, 0.7546], ["Ga", 0.5179, 0.5557, 0.5223], ["O", 0.4757, 0.9624, 0.4628], ["Nb", 0.8937, 0.5535, 0.6966], ["Nb", 0.9839, 0.0588, 0.6315], ["O", 0.6859, 0.5686, 0.4919], ["O", 0.8133, 0.4722, 0.4191], ["O", 0.7892, 0.1285, 0.8049], ["Nb", 0.3702, 0.5969, 0.7213], ["O", 0.4445, 0.8093, 0.575], ["Ga", 0.0301, 0.3519, 0.7133], ["O", 0.7549, 0.0213, 0.6335], ["O", 0.3124, 0.5198, 0.784], ["Ga", 0.2869, 0.1909, 0.6753], ["O", 0.4816, 0.625, 0.4644], ["O", 0.0969, 0.0339, 0.6892], ["O", 0.5523, 0.5828, 0.7229], ["Ga", 0.4186, 0.4049, 0.3742], ["Ga", 0.2569, 0.3269, 0.7881], ["O", 0.451, 0.9014, 0.2984], ["Ga", 0.1786, 0.3115, 0.4347], ["O", 0.6603, 0.7199, 0.5615], ["O", 0.8752, 0.7245, 0.7328], ["Ga", 0.5843, 0.8857, 0.3317], ["O", 0.8496, 0.73, 0.25], ["Nb", 0.554, 0.2683, 0.5947], ["O", 0.2632, 0.0138, 0.3206], ["O", 0.822, 0.2195, 0.712], ["O", 0.9439, 0.0675, 0.5622], ["Ga", 0.0391, 0.8991, 0.7429], ["O", 0.8587, 0.8578, 0.6395], ["O", 0.9411, 0.8363, 0.493], ["Ga", 0.2668, 0.841, 0.3148], ["Ga", 0.9565, 0.6493, 0.2702], ["O", 0.2751, 0.6752, 0.4799], ["O", 0.9626, 0.9781, 0.326], ["O", 0.473, 0.3817, 0.8023], ["Ga", 0.7385, 0.5034, 0.3633], ["O", 0.3734, 0.7667, 0.7269], ["O", 0.3857, 0.1202, 0.7155], ["O", 0.105, 0.4361, 0.4338], ["O", 0.7906, 0.9291, 0.7316], ["O", 0.7142, 0.0258, 0.383], ["O", 0.25, 0.8507, 0.544], ["O", 0.3563, 0.2715, 0.3255], ["O", 0.001, 0.9839, 0.7974], ["O", 0.2861, 0.9078, 0.6454], ["O", 0.1837, 0.8665, 0.7536], ["O", 0.8816, 0.6597, 0.3352], ["O", 0.441, 0.3513, 0.5391], ["Ga", 0.4534, 0.1728, 0.3166], ["O", 0.8769, 0.4595, 0.2542], ["Ga", 0.813, 0.2188, 0.6373], ["O", 0.0843, 0.9541, 0.5806], ["Nb", 0.6128, 0.1028, 0.4255], ["O", 0.9238, 0.4771, 0.4985], ["Ga", 0.8914, 0.0457, 0.2701], ["Ga", 0.8115, 0.7061, 0.5362], ["O", 0.1301, 0.5963, 0.5827], ["O", 0.8749, 0.4246, 0.6416], ["O", 0.4485, 0.1178, 0.5492], ["O", 0.888, 0.2801, 0.5669], ["Nb", 0.0507, 0.0215, 0.5087], ["Nb", 0.3432, 0.9335, 0.7131], ["H", 0.1455, 0.2888, 0.2698], ["H", 0.8817, 0.8122, 0.2268], ["H", 0.5345, 0.0573, 0.2629], ["H", 0.0196, 0.0274, 0.2049], ["H", 0.7174, 0.4933, 0.921], ["H", 0.7344, 0.0832, 0.8347], ["H", 0.2616, 0.2006, 0.8624], ["H", 0.0858, 0.0593, 0.8175]]}, "definitions": "The barrier for holes is the channel's valence edge less the insulator's, and that for electrons is the insulator's conduction edge less the channel's. By our own rule, the glass's valence edge passes over one filled level for every 20 anions, which in oxides usually puts it 0.2 to 0.7 eV under the highest, and with nitrogen can put it further. Its conduction edge passes over up to as many empty levels that are spread over fewer than ten atoms.", "run_times": ["r²SCAN and HSE06 on the channel in our DFT code, 2 runs (3 to 12 atoms): 8 to 30 s each on 16 vCPUs (AMD EPYC, Intel Xeon).", "melt, quench and vibrations of the glass with PET-MAD, 6 runs (112 atoms): 2,828 to 3,188 s each on 4 vCPUs (AMD EPYC).", "r²SCAN relaxation of the glass in our DFT code, 6 runs (112 atoms): 239 to 652 s each on 16 vCPUs (AMD EPYC).", "levels of the glass in our DFT code, once with HSE06 and twice with dielectric-dependent PBE0, 6 runs (112 atoms): 345 to 724 s each on 16 vCPUs (AMD EPYC, Intel Xeon).", "melt and quench of the film with PET-MAD, 16 runs (135 atoms): 1,476 to 3,249 s each on 4 vCPUs (AMD EPYC, Intel Xeon).", "relaxation of the sheet on the film with PET-MAD and D3, 16 runs (171 atoms): 397 to 659 s each on 4 vCPUs (AMD EPYC, Intel Xeon).", "r²SCAN+rVV10 relaxation of the stack in our DFT code, 16 runs (171 atoms): 58 to 159 s each on 16 vCPUs (AMD EPYC, Intel Xeon)."]}